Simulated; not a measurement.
{"material": "amorphous Hf₅₇La₂₃Sr₁₁Si₉ oxide", "nominal_atomic_percent": {"Hf": 20.54, "La": 8.29, "O": 63.96, "Si": 3.24, "Sr": 3.96}, "how_its_cells_were_made": "The learned potential PET-MAD-S 1.6 cooled 6 melts of about 98 atoms (starting temperature 4300 to 4500 K) at 94 to 99 K/ps, with its pressure corrected to DFT's, to 45% of their starting temperature, and then to 300 K in a few ps. VASP, in r²SCAN+rVV10 without spin, then relaxed each glass's atoms and volume at 0 K. Springs kept the hot anions from pairing. So fast a quench leaves more disorder than a real glass has, and the composition may really crystallise or unmix.", "cells": 6, "density": {"method": "The volume that VASP's r²SCAN+rVV10 gave after the learned potential's quench.", "known_error": "It was 4% from the measured density (root mean square) in 45 oxide glasses and dense films.", "g_per_cm3": 7.47}, "thermal_conductivity": {"method": "Calculated by the harmonic theory of Allen and Feldman, in r²SCAN+rVV10 without spin, by our plane-wave PAW DFT code. That relaxed each cell's atoms again at its volume, to 0.003 eV/Å, and found its force constants by perturbation theory, at 500 eV and Γ. They were interpolated to 4×4×4 wavevectors, with the long-ranged forces of the Born charges. A mode's diffusivity sums its couplings to the others by the heat flux, and we gave that sum's delta function a Gaussian's standard deviation of 1 to 1.1 meV, which is four spacings of the lower half of the modes. The modes have Bose–Einstein statistics, and the structure is frozen at every temperature. Anharmonicity, the long free paths of sound waves, any electrons' heat and a film's interfaces are left out.", "known_error": "It usually reads low, and it failed its check on films. For about 55 bulk oxide glasses at room temperature, it gave a median 0.8 of the measured value, and 0.65 to 1.1 for eight in ten. About a quarter of those were measured as diffusivities, which we multiplied by our own heat capacities. For 19 oxide and nitride films the median was 0.8 too, but that range was 0.5 to 1.6, and it predicted the changes between one laboratory's films no better than assuming none. In–Zn and In–Ga–Zn oxides read 0.45 to 0.75, and no oxide of Hf or Zr could be checked. Other temperatures are nearly unchecked, and the cold values can be much lower still, as Si₃N₄'s was at 100 K.", "numerical_tests": "In tests on three to fourteen oxide cells each, other k-points, a higher cutoff or HSE06 moved the value at 300 K by under 2%. Twice the atoms moved Al₂O₃'s by 2%, and SiO₂'s by −1 ± 8%. VASP's force constants, with our own sum, agreed within 3% in two cells.", "at_300_k_w_per_m_k": 0.709, "its_standard_error_over_the_cells": 0.01, "by_cell_at_300_k_w_per_m_k": {"1": 0.717, "2": 0.738, "3": 0.682, "4": 0.681, "5": 0.731, "6": 0.707}, "thermal_diffusivity_at_300_k_mm2_per_s": 0.31, "by_temperature_w_per_m_k": {"100 K": 0.383, "150 K": 0.508, "200 K": 0.599, "250 K": 0.664, "300 K": 0.709, "400 K": 0.765, "500 K": 0.796, "600 K": 0.814}}, "minimum_thermal_conductivity": {"method": "Cahill and Pohl's formula, for comparison, with the speeds of sound from Voigt's averages of VASP's r²SCAN+rVV10 elastic constants. For those a learned potential proposed how the ions follow a strain.", "known_error": "For about 75 oxides and nitrides, the value at 300 K was a median 1.0 times the measured one, and 0.7 to 1.6 for eight in ten. Such cells' Young's moduli average about a fifth under the measured ones, so the speeds are probably a tenth low.", "longitudinal_and_transverse_speeds_km_per_s": [4.41, 2.27], "at_300_k_w_per_m_k": 0.79, "at_high_temperature_w_per_m_k": 0.86}, "thermodynamics": {"method": "Our harmonic sums over the same r²SCAN+rVV10 modes of our DFT code, at constant volume.", "known_error": "They weren't checked against measurements. They leave out anharmonicity, expansion, the glass transition and the configurational entropy.", "heat_capacity_j_per_g_k": {"100 K": 0.14, "150 K": 0.201, "200 K": 0.247, "250 K": 0.281, "300 K": 0.306, "400 K": 0.338, "500 K": 0.357, "600 K": 0.368}, "vibrational_entropy_at_300_k_j_per_k_and_mole_of_atoms": 21.9, "zero_point_energy_mev_per_atom": 65.0}, "vibrations": {"method": "Our sums over the same harmonic r²SCAN+rVV10 modes and Allen–Feldman diffusivities of our DFT code, with the cells pooled. A participation ratio is 1 where all atoms share a mode's energy equally.", "known_error": "They weren't checked against measurements. In four cells of various glasses, VASP's wavenumbers agreed within about 5 cm⁻¹ (root mean square). So small a cell describes the lowest band poorly, and overstates a localised mode's participation ratio.", "columns": ["per cent of the modes", "their mean diffusivity in mm²/s", "per cent of the conductivity at 300 K", "their mean participation ratio at Γ", "per cent of the infrared intensity at Γ, by the Born charges of every cell"], "by_wavenumber_per_cm": {"0 to 100": [12.5, 0.496, 25.7, 0.23, 1.4], "100 to 200": [20.7, 0.335, 27.9, 0.31, 6.6], "200 to 300": [15.1, 0.225, 12.6, 0.34, 17.9], "300 to 400": [13.3, 0.276, 12.2, 0.3, 26.8], "400 to 500": [13.0, 0.272, 10.2, 0.29, 18.4], "500 to 600": [11.2, 0.271, 7.4, 0.28, 12.5], "600 to 700": [5.8, 0.263, 3.0, 0.21, 5.2], "700 to 800": [3.9, 0.126, 0.8, 0.12, 2.8], "800 to 900": [2.3, 0.049, 0.1, 0.05, 2.8], "900 to 1000": [1.8, 0.062, 0.1, 0.04, 4.3], "1000 to 1100": [0.5, 0.042, 0.0, 0.03, 1.2]}}, "dielectric_response": {"method": "Perturbation theory in r²SCAN+rVV10 by our DFT code, on a shifted 2×2×2 mesh, with the ions' part from the harmonic modes at Γ. One soft mode can dominate that part in a cell, so these are medians over every cell.", "known_error": "These weren't themselves checked against measurements. In 356 oxide cells both constants were a median 2% above those of a method in VASP, whose static constant erred by about 25% against measured oxides. That one was 1.6 to 1.8 times too high for five of nine films with much La or Zr, and only 0.4 to 0.6 of the four highest measured constants, those of Nb₂O₅, SrTa₂O₆, LaLuO₃ and a bismuth borate.", "electronic_dielectric_constant": 3.98, "static_dielectric_constant": 19.6, "mean_born_charges_e": {"Hf": 4.71, "La": 4.18, "O": -2.4, "Si": 3.32, "Sr": 2.59}}, "run_times": ["r²SCAN+rVV10 relaxation, perturbation theory with a field and Allen–Feldman sums in our DFT code, 6 runs (97 to 100 atoms): 641 to 882 s each on 16 vCPUs (AMD EPYC)."]}